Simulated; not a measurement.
{"what": "The passage of one Ti atom through monolayer h-BN with no defect.", "series": ["Metals through monolayer h-BN with no defect (the metal changes)", "Ti through monolayer h-BN with no defect, under biaxial tension (the strain changes)", "Ti through openings in monolayer h-BN (the opening changes)", "Ti through sheets with no defect (the sheet changes)"], "method": "Plane-wave PAW DFT in our DFT code, with a smooth cutoff about 510 eV, Gaussian smearing of 0.01 eV, a dipole correction and a search for lower electronic states at each minimum and top. Structures, and every value that names no other method, are from r²SCAN+rVV10 on Γ alone, at its own lattice constant. The values of HSE06+rVV10, rev-vdW-DF2, RPBE are single points at those structures, and not their own minima or saddles. HSE06's rVV10 has our DFT code's own fitted damping. RPBE has no dispersion. The periodic cell is neutral, with one guest, and the sheet free-standing, with no substrate, metal film or field. Energies are static, with no zero-point or thermal terms, and with collinear spin and no spin–orbit coupling.", "search": "The learned potential PET-MAD-S 1.6 proposed the structures: it dropped the atom on up to ten spots of each face (or of one, where they're alike) and put it at 16 random places in the sheet, all within 2.3 Å of the cell's middle, and relaxed 6 ways through, of which 2 had their minima relaxed in DFT. The minima and tops given here were then relaxed in r²SCAN+rVV10, with every atom free and the cell fixed, the tops by a climbing elastic band. The atom was also dropped on any of the usual sites that those lacked in r²SCAN+rVV10 itself. The path is the lowest over all those hops, which may be joined through copies by symmetry. Hops that looked far lower than the highest weren't climbed. No path was tried on which the atom stays behind in place of one of the sheet's, so a lower route may exist.", "lab_check": "The barriers are unchecked, as we found no measured one for a metal's passage through a known opening. Against related measurements, mostly on supported sheets or bulk crystals, r²SCAN+rVV10 missed two of our marks. Taking a top under the free atom's energy plus 0.3 eV as passable, it gave 4 of 5 reported outcomes (3 of them inferred with DFT's help), but not the only one that was blocked, Au at bilayer silica. For K on graphene it gave a binding 46% (0.46 eV) stronger, and a height just over 7% lower, than those on graphite, against marks of 25% and 7%. It met our marks on 6 bond lengths in graphene's holes (1.2% off on average; 4 are EXAFS fits of N-doped carbon powders) and on adatoms' sites and magnetism (5 of 6 right, but not Co's site).", "known_errors": "The search can miss a lower path or minimum. A second one, with other random starts and twice the effort, moved 5 of 58 random cases' barriers by over 0.1 eV: one down by 0.4 eV (53%), and four up by 8 to 14%. Another learned potential led DFT to a barrier over 0.1 eV lower in 2 of 27 (by 4 to 5%), and to such a deeper minimum in 1 of 28 (by 7% of its binding). Cells about twice as large moved 10 barriers by 0.05 eV on average (1.5% of their mean, but 45% of the smallest), and their binding energies by up to 7%, though the cases that depend most on the k-mesh weren't among them. In 4 cases VASP, on the same structures, differed by up to 0.02 eV in the barrier (at most 8%) and up to 0.13 eV in the binding energy (29% of that one).", "definitions": "A minimum counts if the guest has pulled none of the sheet's atoms from its place, or else only where no other was found. A landing is the lowest such one that an atom dropped from that side relaxed into, which can lie within the sheet, or at which the proposed paths stopped at over 0.5 Å from the middle on that side, if the way from there has the same top. A barrier is the path's top over that landing, so it leaves out the energy to get away again afterwards. The binding energy is the free atom's and the empty sheet's, less that of the deepest minimum that counts, which needn't lie on the path. A height is over the sheet's middle plane, as that lies about the atom. The solid metal is hcp Ti.", "empty_sheet": {"cell": "B36N36", "unstrained_lattice_constant_A": 2.499, "faces_are_alike": true, "widest_straight_channel_radius_to_the_nuclei_A": 1.44, "buckling_A": 0.01, "cell_moment_muB": {"r²SCAN+rVV10": 0.0, "HSE06+rVV10": 0.0, "rev-vdW-DF2": 0.0, "RPBE": 0.0}, "highest_filled_and_lowest_empty_level_from_the_upper_vacuum_eV": {"r²SCAN+rVV10": [-6.04, -0.84], "HSE06+rVV10": [-6.58, -1.03]}}, "free_atom_moment_muB": {"r²SCAN+rVV10": 4.0, "HSE06+rVV10": 2.0, "rev-vdW-DF2": 3.47, "RPBE": 3.67}, "outcome": "In r²SCAN+rVV10 the cell's moment is 4 μB at the upper landing and 2 at the top, so the barrier assumes that the spin changes freely on the way.", "energies": {"barrier_from_above_eV": {"r²SCAN+rVV10": 4.65, "HSE06+rVV10": 5.1, "rev-vdW-DF2": 4.29, "RPBE": 4.2}, "binding_energy_eV": {"r²SCAN+rVV10": 0.84, "HSE06+rVV10": 0.7, "rev-vdW-DF2": 0.91, "RPBE": 0.37}, "top_over_the_free_atom_eV": {"r²SCAN+rVV10": 3.82, "HSE06+rVV10": 4.4, "rev-vdW-DF2": 3.38, "RPBE": 3.83}, "deepest_minimum_over_the_solid_metal_eV": {"r²SCAN+rVV10": 4.04}, "top_over_the_solid_metal_eV": {"r²SCAN+rVV10": 8.69}}, "agreement": {"barrier_from_above": "The 4 functionals span 0.90 eV (19% of r²SCAN+rVV10's value), and agree on the sign.", "binding_energy": "The 4 functionals span 0.54 eV (64% of r²SCAN+rVV10's value), and agree on the sign.", "top_over_the_free_atom": "The 4 functionals span 1.02 eV (27% of r²SCAN+rVV10's value), and agree on the sign."}, "rates": {"about": "log₁₀ of the passages a second of an atom at the upper landing, by Arrhenius's law with an assumed, and not calculated, attempt frequency of 10¹³ per second. It leaves out getting away on the far side, and the atom's leaving by easier ways.", "at_100_C": {"r²SCAN+rVV10": -49.8, "HSE06+rVV10": -55.9, "rev-vdW-DF2": -44.9, "RPBE": -43.7, "spread_in_decades": 12.2}, "at_400_C": {"r²SCAN+rVV10": -21.8, "HSE06+rVV10": -25.2, "rev-vdW-DF2": -19.1, "RPBE": -18.4, "spread_in_decades": 6.7}}, "landing_from_above": {"height_A": 2.05, "nearest_neighbours_A": {"N": [2.49, 2.49, 2.49], "B": [2.51, 2.51, 2.51]}, "guest_hirshfeld_moment_muB": 3.23, "guest_bader_charge_e": 0.37, "largest_move_of_a_sheet_atom_A": 0.05, "cell_moment_muB": {"r²SCAN+rVV10": 4.0, "HSE06+rVV10": 4.0, "rev-vdW-DF2": 4.0, "RPBE": 4.0}, "highest_filled_and_lowest_empty_level_from_the_upper_vacuum_eV": {"r²SCAN+rVV10": [-3.23, -1.79], "HSE06+rVV10": [-3.48, -1.78]}}, "top_of_the_path": {"height_A": 0.34, "nearest_neighbours_A": {"N": [1.85, 1.85, 1.91], "B": [2.06, 2.58, 2.58, 2.59, 2.59]}, "guest_hirshfeld_moment_muB": 0.57, "guest_bader_charge_e": 1.74, "sheet_bonds_opened": ["B–N from 1.44 to 3.39 Å", "B–N from 1.44 to 3.39 Å"], "largest_move_of_a_sheet_atom_A": 1.97, "cell_moment_muB": {"r²SCAN+rVV10": 2.0, "HSE06+rVV10": 2.0, "rev-vdW-DF2": 2.0, "RPBE": 2.0}, "highest_filled_and_lowest_empty_level_from_the_upper_vacuum_eV": {"r²SCAN+rVV10": [-3.63, -2.35], "HSE06+rVV10": [-4.0, -1.98]}, "energy_of_bending_the_sheet_alone_eV": 12.4}, "path": {"about": "From above to below, in r²SCAN+rVV10. Energies count from the landing from above, and the images' include the smearing's entropy.", "steps": [{"minimum_eV": 0.0, "height_A": 2.05, "nearest_neighbours_A": {"N": [2.49, 2.49, 2.49], "B": [2.51, 2.51, 2.51]}}, {"hop": "climbed", "top_eV": 4.65, "images_height_A": [2.05, 2.27, 1.79, 1.65, 0.34, -0.73, -0.95, -1.13, -1.21], "images_eV": [0.0, 0.25, 1.65, 4.07, 4.65, 3.6, 3.34, 3.11, 3.02], "images_cell_moment_muB": [4.0, 4.0, 2.0, 2.0, 2.0, 2.0, 2.0, 2.0, 2.0]}, {"minimum_eV": 3.02, "height_A": -1.21, "nearest_neighbours_A": {"N": [1.9, 1.9, 2.16], "B": [2.04]}}, {"hop": "climbed", "top_eV": 3.36, "images_height_A": [-1.21, -1.38, -1.58, -1.94, -2.09, -2.05], "images_eV": [3.02, 3.36, 3.23, 1.72, 0.11, 0.0], "images_cell_moment_muB": [2.0, 2.0, 2.0, 2.0, 4.0, 4.0]}, {"minimum_eV": 0.0, "height_A": -2.05, "nearest_neighbours_A": {"N": [2.49, 2.49, 2.49], "B": [2.51, 2.51, 2.51]}}], "higher_paths_tops_eV": [5.1]}, "structures": {"about": "Cartesian positions in Å, from r²SCAN+rVV10, of the guest and of 24 of the sheet's atoms about its way.", "cell": [[14.996, 0.0, 0.0], [-7.498, 12.987, 0.0], [0.0, 0.0, 14.0]], "empty": ["B 0.00 1.44 0.00", "N 1.25 0.72 0.00", "B -1.25 3.61 0.00", "N 0.00 2.89 0.00", "B 2.50 -2.89 0.00", "B 1.25 -0.72 0.00", "N 2.50 -1.44 0.00", "B 2.50 1.44 0.00", "N 3.75 0.72 0.00", "B 1.25 3.61 0.00", "N 2.50 2.89 0.00", "B 3.75 -0.72 0.00", "N -3.75 0.72 0.00", "B -2.50 -2.89 0.00", "N -1.25 -3.61 0.00", "B -3.75 -0.72 0.00", "N -2.50 -1.44 0.00", "B -2.50 1.44 0.00", "N -1.25 0.72 0.00", "N -2.50 2.89 0.00", "B 0.00 -2.89 0.00", "N 1.25 -3.61 0.00", "B -1.25 -0.72 0.00", "N 0.00 -1.44 0.00"], "landing_from_above": ["Ti 0.00 0.00 2.08", "B 0.00 1.46 0.04", "N 1.25 0.72 0.05", "B -1.25 3.61 -0.01", "N 0.00 2.90 -0.02", "B 2.50 -2.89 0.00", "B 1.27 -0.73 0.04", "N 2.51 -1.45 -0.01", "B 2.51 1.45 0.04", "N 3.75 0.72 0.02", "B 1.25 3.61 -0.01", "N 2.50 2.89 0.02", "B 3.76 -0.72 0.00", "N -3.75 0.72 0.02", "B -2.50 -2.89 0.00", "N -1.25 -3.61 0.02", "B -3.76 -0.72 0.00", "N -2.51 -1.45 -0.01", "B -2.51 1.45 0.04", "N -1.25 0.72 0.05", "N -2.50 2.89 0.01", "B 0.00 -2.90 0.04", "N 1.25 -3.61 0.02", "B -1.27 -0.73 0.04", "N 0.00 -1.44 0.05"], "top_of_the_path": ["Ti 0.00 1.39 0.07", "B -0.01 1.89 -1.92", "N 1.51 0.65 0.84", "B -1.29 3.66 -0.39", "N 0.00 3.07 -0.82", "B 2.51 -2.91 0.22", "B 1.34 -0.76 0.64", "N 2.54 -1.48 0.34", "B 2.58 1.41 0.27", "N 3.80 0.70 0.07", "B 1.29 3.66 -0.39", "N 2.47 2.86 -0.08", "B 3.77 -0.74 0.15", "N -3.80 0.70 0.09", "B -2.51 -2.91 0.23", "N -1.25 -3.61 0.26", "B -3.77 -0.74 0.16", "N -2.54 -1.48 0.35", "B -2.58 1.41 0.28", "N -1.51 0.65 0.85", "N -2.47 2.86 -0.06", "B 0.00 -2.87 0.37", "N 1.25 -3.61 0.26", "B -1.34 -0.76 0.65", "N 0.00 -1.42 0.61"]}, "run_times": ["relaxation with r²SCAN+rVV10 in our DFT code (2 atoms): 4 s on 8 vCPUs (AMD EPYC).", "starting structures, relaxed by the learned potential PET-MAD-S 1.6 (72 atoms): 69 s on 4 vCPUs (AMD EPYC).", "r²SCAN+rVV10 relaxations in our DFT code, with searches for lower electronic states, 10 runs (72 to 73 atoms): 25 to 467 s each on 16 vCPUs (AMD EPYC).", "a search for resting places and paths, by the learned potential PET-MAD-S 1.6 (73 atoms): 721 s on 8 vCPUs (AMD EPYC).", "r²SCAN+rVV10 climbing elastic band in our DFT code, with a search for lower electronic states at its top, 3 runs (73 atoms): 1,225 to 1,972 s each on 16 vCPUs (AMD EPYC).", "single points in our DFT code, with searches for lower electronic states, by r²SCAN+rVV10, rev-vdW-DF2, RPBE, 4 runs (1 to 73 atoms): 69 to 505 s each on 16 vCPUs (AMD EPYC).", "HSE06+rVV10 single point in our DFT code, started from r²SCAN+rVV10's, with searches for lower electronic states, 3 runs (72 to 73 atoms): 20 to 28 s each on one H200.", "single points in our DFT code, with searches for lower electronic states, by r²SCAN+rVV10 (72 atoms): 165 s on 16 vCPUs (AMD EPYC).", "HSE06+rVV10 single point in our DFT code, started from r²SCAN+rVV10's, with searches for lower electronic states (1 atoms): 19 s on one H100.", "r²SCAN+rVV10 single points of the free atom in our DFT code, from 2 starts of its spin, with searches for lower electronic states (1 atoms): 123 s on 8 vCPUs (AMD EPYC).", "rev-vdW-DF2 single points of the free atom in our DFT code, from 2 starts of its spin, with searches for lower electronic states (1 atoms): 105 s on 8 vCPUs (Intel Xeon).", "RPBE single points of the free atom in our DFT code, from 2 starts of its spin, with searches for lower electronic states (1 atoms): 50 s on 8 vCPUs (AMD EPYC).", "HSE06+rVV10 single points of the free atom in our DFT code, from 2 starts of its spin, with searches for lower electronic states (1 atoms): 210 s on 8 vCPUs (AMD EPYC).", "r²SCAN+rVV10 relaxation of the solid metal in our DFT code (2 atoms): 12 s on 8 vCPUs (AMD EPYC)."]}